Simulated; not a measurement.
{"formula": "Y2NiCoO6", "space_group": "R-3", "property": "band gap", "method": {"name": "HSE06, without phonons or spin–orbit coupling", "program": "dft", "known_error": "In our tests on 44 magnetic insulators of 3d metals, HSE06 missed the measured gap, mostly an edge of absorption, by 0.7 eV on average, and was usually too wide."}, "notes": ["The least direct gap is taken within one spin.", "HSE06's band edges were sought on its k-mesh, at points where the ground state's bands lie at or near their edges, and where its own levels pointed to a narrower gap. So a place that symmetry doesn't fix is usually taken from those bands, and is only rough.", "Coordinates of k are in the reciprocal axes of the conventional cell.", "The remaining notes are on the crystal's structure and ground state.", "r²SCAN+U can choose the wrong magnetic order, or give one to a crystal that really has none."], "structure": {"cell": {"a": 5.409, "c": 12.546}, "sites": [["Y", "6c", 0, 0, 0.2544], ["Ni", "3a", 0, 0, 0], ["Co", "3b", 0, 0, 0.5], ["O", "18f", 0.0165, 0.4194, 0.2505]], "relaxed_in": "r²SCAN+U (U = 2.4 eV on Ni and 2.3 eV on Co)", "starting_structure": "a guess, made by putting other elements into another crystal's structure, and relaxing or resizing it with learned potentials"}, "values": {"band_gap_eV": 1.77, "gap_type": "indirect", "valence_top_at": "zone-boundary point k = (0.5, 0, 0.5)", "conduction_bottom_at": "near k = (0.01, 0.33, 0.86)", "least_direct_gap_eV": 2.07, "least_direct_gap_at": "zone-boundary point k = (0.5, 0, 0.5)", "sizes_of_the_largest_moments_within_atomic_spheres_μB": {"Ni": 1.61, "Co": 1.24}}, "ground_state": {"method": "r²SCAN+U", "program": "dft", "energy_above_hull_meV_per_atom": 49, "band_gap_eV": 0.94, "magnetic_order": "ferromagnetic"}, "notes_on_the_results": {"notes": ["Both edges belong to the majority spin.", "The remaining notes are on the crystal's structure and ground state.", "The crystal lies 49 meV per atom above another structure of this formula, one built by analogy with a form of Sm₂NiCoO₆, in space group P2_1/c."]}, "run_times": {"this_property": ["HSE06 single point with band energies (10 atoms, 4×4×4 k-mesh, bands at 2 k-points, spin-polarised): 20 s on 16 vCPUs (AMD EPYC)."]}}